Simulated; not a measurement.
{"formula": "Ca3Cu3Al8", "space_group": "C2/m", "property": "relaxed structure and formation energy", "method": {"name": "r²SCAN", "program": "dft", "known_error": "On alloys and other crystals with few anions or none in our tests, it missed measured formation enthalpies by 0.05 eV per atom and volumes by 1.5% on average. Its competing phases and elements may have used any of our builds. Put on one zero, their energies agreed within 0.13 meV per atom in nine of ten, but about one magnetic run in fifty ended in another state."}, "notes": ["A learned potential took the relaxation's first steps, and DFT finished it. No distortion of lower symmetry was looked for, except any that an order of spins or orbitals brings, so the crystal may be unstable against one.", "The hull is built from a list of measured and predicted phases of these elements, in the same method. Most of those were relaxed by a learned potential and then loosely by DFT, which in a few left the potential's cell as it was.", "In our tests the cohesive energies of 22 transition metals missed by 0.4 eV per atom on average, and a compound carries its elements' errors in proportion.", "The states at the Fermi level are averaged over about 0.1 eV.", "A label such as Ca1 counts that element's sites, in the structure's order.", "The formation energy is relative to fcc Ca, fcc Cu and fcc Al.", "Our list of phases has no other structure of this formula, so none was compared."], "values": {"formation_energy_eV_per_atom": -0.268, "energy_above_hull_meV_per_atom": 87, "cohesive_energy_eV_per_atom": 3.6, "band_gap_eV": 0.0, "states_at_fermi_level_per_eV_per_atom": 0.32, "unenhanced_sommerfeld_coefficient_mJ_per_K2_per_mol_of_atoms": 0.75, "density_g_per_cm3": 3.4, "volume_Å3_per_atom": 18.36, "magnetic_order": "none", "dimensions_of_bonding": 3, "is_polar": false, "nearest_neighbours_Å": {"Cu–Al": 2.5, "Ca–Al": 2.99}, "neighbours": {"Ca1": "8 Al (4 at 3.16, 2 at 3.20 and 2 at 3.22 Å), 4 Cu at 3.21 Å and 2 Ca at 3.65 Å", "Ca2": "11 Al at 2.99 to 3.57 Å, 5 Cu (2 at 3.09, 1 at 3.36 and 2 at 3.46 Å) and 1 Ca at 3.65 Å", "Cu1": "8 Al (2 at 2.59, 4 at 2.70 and 2 at 2.78 Å) and 4 Ca at 3.46 Å", "Cu2": "5 Al at 2.50 to 2.64 Å and 5 Ca (2 at 3.09, 2 at 3.21 and 1 at 3.36 Å)", "Al1": "1 Cu at 2.59 Å, 5 Al (2 at 2.66, 1 at 2.78 and 2 at 2.82 Å) and 4 Ca (2 at 3.09, 1 at 3.22 and 1 at 3.33 Å)", "Al2": "4 Cu (2 at 2.50, 1 at 2.64 and 1 at 2.78 Å), 2 Al at 2.86 Å and 4 Ca (2 at 3.09, 1 at 3.16 and 1 at 3.20 Å)", "Al3": "1 Cu at 2.56 Å, 4 Al (2 at 2.66, 1 at 2.75 and 1 at 2.78 Å) and 4 Ca (2 at 2.99 and 2 at 3.16 Å)", "Al4": "3 Cu (1 at 2.52 and 2 at 2.70 Å), 6 Al (5 at 2.75 to 2.86 and 1 at 3.22 Å) and 2 Ca at 3.08 and 3.20 Å"}, "shortest_distances_of_other_pairs_Å": {"Cu–Cu": 3.81}, "lowest_mixture_of_other_formulas": [{"formula": "CaCu2Al3", "space_group": "P6/mmm", "share_of_atoms": 0.536, "formation_energy_eV_per_atom": -0.358, "structure_is_from": "Alexandria"}, {"formula": "CaAl2", "space_group": "Fd-3m", "share_of_atoms": 0.321, "formation_energy_eV_per_atom": -0.363, "structure_is_from": "the Materials Project"}, {"formula": "CaCu2Al5", "space_group": "Immm", "share_of_atoms": 0.143, "formation_energy_eV_per_atom": -0.323, "structure_is_from": "Alexandria"}], "energy_above_that_mixture_meV_per_atom": 87}, "structure": {"cell": {"a": 15.722, "b": 4.341, "c": 9.32, "beta": 126.1}, "sites": [["Ca", "2a", 0, 0, 0], ["Ca", "4i", 0.2874, 0, 0.2862], ["Cu", "2c", 0, 0, 0.5], ["Cu", "4i", 0.348, 0, 0.9955], ["Al", "4i", 0.1351, 0, 0.426], ["Al", "4i", 0.1466, 0, 0.8669], ["Al", "4i", 0.3451, 0, 0.7179], ["Al", "4i", 0.4955, 0, 0.3228]], "relaxed_in": "r²SCAN", "before_relaxation": {"source": "a calculated one from the Alexandria database", "space_group": "C2/m", "cell": {"a": 15.768, "b": 4.371, "c": 9.447, "beta": 126.56}, "sites": [["Ca", "2a", 0, 0, 0], ["Ca", "4i", 0.288, 0, 0.2869], ["Cu", "2c", 0, 0, 0.5], ["Cu", "4i", 0.349, 0, 0.9943], ["Al", "4i", 0.1359, 0, 0.4258], ["Al", "4i", 0.1472, 0, 0.8674], ["Al", "4i", 0.3461, 0, 0.7186], ["Al", "4i", 0.496, 0, 0.3239]]}}, "notes_on_the_results": {"notes": ["No moments survive from a start with parallel spins."]}, "run_times": {"relaxation_and_ground_state": ["The learned potential PET-MAD, first guess at the structure, which DFT may not use (14 atoms): 12 s on 4 vCPUs (Intel Xeon).", "r²SCAN single point, 2 runs (14 atoms): 14 s (135 k-points, light settings) and 22 s (40 k-points, spin-polarised) on 4 vCPUs.", "r²SCAN single point, 2 runs (14 atoms): 9 s (400 k-points) and 9 s (135 k-points, spin-polarised, light settings) on 16 vCPUs (AMD EPYC).", "r²SCAN relaxation, 2 runs (14 atoms): 15 s (144 k-points, 6 steps) and 19 s (400 k-points, 4 steps) on 16 vCPUs.", "r²SCAN single point with band energies (14 atoms, 189 k-points, bands at 270 k-points): 23 s on 16 vCPUs (AMD EPYC).", "Together these used 23 vCPU-minutes."]}}